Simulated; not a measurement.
{"formula": "In4Se3S", "space_group": "Pmn2_1", "property": "band gap", "method": {"name": "HSE06, without phonons or spin–orbit coupling, but for the values that name the coupling", "program": "dft", "known_error": "In our tests on 150 semiconductors to which it gave 1 to 4 eV, HSE06 missed the measured gap by 0.3 eV on average, and was up to about 1 eV too narrow in ionic ones."}, "notes": ["Coordinates of k are in the reciprocal axes of the conventional cell."], "values": {"band_gap_eV": 1.38, "gap_type": "indirect", "valence_top_at": "zone-boundary point k = (0, 0, 0.5)", "conduction_bottom_at": "zone-boundary point k = (0, 0.5, 0)", "least_direct_gap_eV": 1.48, "least_direct_gap_at": "zone-boundary point k = (0, 0.5, 0)", "band_gap_with_spin_orbit_eV": 1.37}, "structure": {"cell": {"a": 8.014, "b": 9.807, "c": 6.536}, "sites": [["In", "2a", 0, 0.1544, 0], ["In", "2a", 0, 0.8393, 0.4687], ["In", "4b", 0.2473, 0.6284, 0.9502], ["Se", "2a", 0, 0.2225, 0.5519], ["Se", "4b", 0.2502, 0.6271, 0.5495], ["S", "2a", 0, 0.762, 0.0514]], "relaxed_in": "r²SCAN+rVV10", "starting_structure": "a calculated one from the Alexandria database"}, "ground_state": {"method": "r²SCAN+rVV10", "program": "dft", "energy_above_hull_meV_per_atom": 149, "band_gap_eV": 0.98, "magnetic_order": "none"}, "notes_on_the_results": {"notes": ["The gap with spin–orbit coupling is HSE06's, less the 0.01 eV that the coupling takes from the gap in r²SCAN on this structure."]}, "run_times": {"this_property": ["HSE06 single point with band energies (16 atoms, 36 k-points, bands at 8 k-points): 40 s on 32 vCPUs (AMD EPYC).", "r²SCAN single point, 2 runs (16 atoms): 15 s (24 k-points) and 35 s (72 k-points) on 4 vCPUs (AMD EPYC).", "r²SCAN single point with band energies, 2 runs (16 atoms, 24 k-points): 21 s (bands at 37 k-points) and 25 s (bands at 57 k-points) on 16 vCPUs (AMD EPYC).", "r²SCAN+SOC single point with band energies (16 atoms, 24 k-points, with a search for the band edges over many further k-points): 2.4 min on 16 vCPUs (AMD EPYC).", "Together these used 76 vCPU-minutes.", "Of these, the runs added for a study of the band edges with spin–orbit coupling (methods run: r²SCAN, r²SCAN+SOC) used 54 vCPU-minutes.", "A calculation may also rest on runs that weren't added for it."]}}